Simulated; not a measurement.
{"formula": "Ti2NiOsSb2", "space_group": "I-42d", "property": "spin–orbit splittings at the band edges", "method": {"name": "r²SCAN with spin–orbit coupling", "program": "dft", "known_error": "In our tests on 11 semiconductors with no atom heavier than tellurium, r²SCAN's split-off energies were typically 5% under the measured ones (in Carrier and Wei, arXiv:cond-mat/0403409), while its gaps are usually too narrow, and its spin splittings have had only one test against measurement (Sakano et al., arXiv:1205.3005)."}, "notes": ["The bands, and so the gap, were made self-consistent with spin–orbit coupling, with no atom moved.", "Coordinates of k are in the reciprocal axes of the conventional cell."], "caution": "The crystal's structure or ground state is in some doubt; see the notes after the results.", "values": {"r²SCAN_gap_without_the_coupling_eV": 0.51, "r²SCAN_gap_with_the_coupling_eV": 0.46, "valence_top_at": "Γ", "conduction_bottom_at": "near k = (0, 0, 0.67)", "valence_spin_splitting_meV": 0, "valence_spin_splitting_coefficient_α_eV_Å": "under 0.05", "conduction_spin_splitting_meV": 0}, "structure": {"cell": {"a": 6.041, "c": 12.05}, "sites": [["Ti", "8d", 0.2536, 0.25, 0.125], ["Ni", "4a", 0, 0, 0], ["Os", "4b", 0, 0, 0.5], ["Sb", "8d", 0.7634, 0.25, 0.125]], "relaxed_in": "r²SCAN", "starting_structure": "a calculated one from the Open Quantum Materials Database"}, "ground_state": {"method": "r²SCAN", "program": "dft", "energy_above_hull_meV_per_atom": 0, "magnetic_order": "none"}, "notes_on_the_results": {"notes": ["Without the coupling, the valence edge at Γ has three levels within 170 meV. With it, the second pair of levels there lies 142 meV lower than the first, and the third 432 meV lower. The closest fit to one threefold level has a split-off energy of 337 meV. That doesn't count as a value, since without the coupling another level lies 600 meV lower, and the coupling here may be strong enough to mingle the two.", "Without the coupling, the conduction edge isn't a threefold level that lies clear of the other bands, so it gets no split-off energy.", "Spins at the valence edge: the band's two branches lie within 1 meV of each other. Near Γ they have no splitting that is linear in k, or one with a coefficient under 0.05 eV Å. The fit gives about 0.039, which is too small to be resolved here.", "Spins at the conduction edge: the band's two branches lie within 1 meV of each other. The edge lies 0.174 Å⁻¹ from the zone-boundary point k = (0, 0, 1), where time reversal makes them meet, and 55 meV lower than the band there. That is more than the splitting, so the edge has been moved by something else, and no linear coefficient describes it.", "The remaining notes are on the crystal's structure and ground state.", "Without spin–orbit coupling, a narrow gap in r²SCAN of a compound of Sb, Te, Hg or Tl can be too wide as well as too narrow."]}, "run_times": {"this_property": ["r²SCAN+SOC single point with band energies (12 atoms, 75 k-points, with a search for the band edges over many further k-points): 76 s on 16 vCPUs (Intel Xeon)."]}}